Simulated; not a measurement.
{"formula": "La2Au3Ga4Sn", "space_group": "P-4m2", "property": "pair of antisites", "of": {"defect": "Ga and Sn on each other's sites", "charge": 0}, "method": {"name": "r²SCAN supercell, relaxed in a fixed cell", "program": "dft", "known_error": "It wasn't checked against measurement; in our tests larger cells changed it by up to 0.52 eV, and may change it by more where the two atoms aren't neighbours or leave their sites."}, "notes": ["Two nearby atoms of unlike elements, from among Au, Ga, La and Sn, were exchanged in a supercell of 50 atoms that repeats every 9.9 Å, and all atoms were relaxed in the fixed cell.", "An element's sites are numbered in the order in which the structure lists them.", "The values leave out spin–orbit coupling."], "values": {"energy_to_exchange_two_nearby_atoms_eV": -0.04}, "structure": {"cell": {"a": 4.432, "c": 10.909}, "sites": [["La", "2g", 0, 0.5, 0.2603], ["Au", "1a", 0, 0, 0], ["Au", "2g", 0, 0.5, 0.6242], ["Ga", "1c", 0.5, 0.5, 0.5], ["Ga", "1d", 0, 0, 0.5], ["Ga", "2g", 0, 0.5, 0.8526], ["Sn", "1b", 0.5, 0.5, 0]], "relaxed_in": "r²SCAN", "starting_structure": "a calculated one from the Alexandria database"}, "ground_state": {"method": "r²SCAN", "program": "dft", "energy_above_hull_meV_per_atom": 15, "magnetic_order": "none"}, "notes_on_the_results": {"notes": ["The cheapest pair that stays exchanged is Ga2–Sn (6.29 Å), whose exchange takes −0.04 eV. Since that is below zero, the crystal is lower with some atoms exchanged than in this order.", "The mean distance to the atoms that were nearest to each site goes from 2.60 to 2.72 Å with Sn on Ga2's site (4 Au) and from 2.74 to 2.59 Å with Ga on Sn's site (4 Ga).", "A learned potential (PET-OMat) gave DFT its first guesses, and found no other low minimum by pushing the atoms around this pair, leaving aside any in which it goes back. Also relaxed: Ga1–Sn (5.45 Å), at the same energy; Ga3–Sn (2.74 Å), 0.05 eV higher; Au1–Sn (3.13 Å), 0.06 eV higher; Au2–Ga3 (2.49 Å), 0.14 eV higher; Au2–Sn (4.66 Å), 0.19 eV higher; Au1–Ga3 (2.74 Å), 0.53 eV higher; Au2–Ga2 (2.60 Å), 0.84 eV higher; Au2–Ga1 (2.60 Å), 0.86 eV higher; Ga2–La (3.43 Å), 3.56 eV higher; Ga2–La (5.60 Å), 4.50 eV higher; Au2–La (3.97 Å), 5.10 eV higher. Part of that comparison is only on the relaxation's coarser k-points. Au2–La (3.38 Å) and Ga3–La (3.37 Å) don't count, since on relaxing one of the two atoms goes back to its own site. Ga2–La (5.60 Å), which is much dearer, fails a check, so its own energy is unsure. Of the 14 atoms over 5.1 Å away, it moves 1 by more than the 0.5 Å that is allowed. The largest such move is Sn's 0.51 Å, so the supercell may be too small for it, or the crystal unstable. Further pairs were relaxed only with that potential, which puts Au1–Ga2 (5.45 Å), Au1–Ga1 (6.29 Å), La–Sn (3.60 Å) and 3 more higher, though it can misrank them."]}, "run_times": {"this_property": ["The learned potential PET-OMat, relaxations of a supercell with an antisite pair, 2 runs (50 atoms): 41 s (17 defect positions) and 45 s (3 defect positions) on 16 vCPUs (Intel Xeon).", "r²SCAN relaxation in a fixed cell, 16 runs (50 atoms, 18 k-points): from 51 s (4 steps) to 11 min (25 steps) on 16 vCPUs, summing to 36 min.", "r²SCAN single point, 8 runs: from 38 s (10 atoms, 720 k-points) to 9.4 min (50 atoms, 144 k-points) on 16 vCPUs, summing to 37 min.", "r²SCAN single point (10 atoms, 90 k-points): 36 s on 4 vCPUs (Intel Xeon).", "Together these used 20 vCPU-hours.", "Its runs, timed or not, include those on the perfect crystal."]}}